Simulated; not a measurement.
{"formula": "Ba7SrTi8O24", "space_group": "I4mm", "property": "dielectric response", "method": {"name": "r²SCAN perturbation theory, at 0 K", "program": "dft", "known_error": "In our tests against measurements, in r²SCAN, electronic permittivities over 5, in transition metals' compounds, were typically 16% too high (12 crystals)."}, "notes": ["But for a few atoms, the crystal's cell is nearly 8 copies of a smaller one. The smaller cell's bands and phonon branches are folded into this one's zone, so a gap may be direct, or a state or mode lie at Γ, only by that folding.", "The indices and the reflectance, at normal incidence, hold well below the gap and above the vibrations, and the polarisability is by Clausius and Mossotti's relation. A single permittivity is a mean over directions, and the single index and the reflectance follow from the mean electronic permittivity. The principal indices are listed lowest first, and the birefringence is their spread.", "Tensors have x along a and y in the plane of a and b, and a Born tensor is that of the atom at its site's listed position, with a row for each direction of the field. An element's sites are numbered in the structure's order.", "The listed frequencies are harmonic, at Γ and transverse, with each degenerate set given once, and a negative one is imaginary. Stability away from Γ wasn't calculated.", "The remaining notes are on the crystal's structure and ground state.", "The gap in r²SCAN is typically 20 to 30% too narrow, by our tests."], "structure": {"cell": {"a": 7.928, "c": 16.353}, "sites": [["Ba", "2a", 0, 0, 0], ["Ba", "2a", 0, 0, 0.2486], ["Ba", "2a", 0, 0, 0.4981], ["Ba", "4b", 0, 0.5, 0.2488], ["Ba", "4b", 0, 0.5, 0.499], ["Sr", "2a", 0, 0, 0.7528], ["Ti", "8c", 0.2482, 0.2482, 0.6292], ["Ti", "8c", 0.2489, 0.2489, 0.8774], ["O", "8c", 0.2455, 0.2455, 0.7406], ["O", "8c", 0.2494, 0.2494, 0.9894], ["O", "8d", 0.2466, 0, 0.8671], ["O", "8d", 0.2481, 0, 0.6189], ["O", "8d", 0.251, 0, 0.1201], ["O", "8d", 0.2511, 0, 0.3679]], "relaxed_in": "r²SCAN", "starting_structure": "an ordered model of a disordered alloy, made by putting other elements into a structure from the Materials Project or the Crystallography Open Database and relaxing it with the learned potential PET-OMat"}, "values": {"static_permittivity": null, "electronic_permittivity": 5.46, "ionic_permittivity": null, "refractive_index": 2.34, "principal_refractive_indices": [2.241, 2.383, 2.383], "birefringence": 0.142, "reflectance_below_the_gap": 0.161, "electronic_polarisability_Å3_per_formula_unit": 73.4, "static_permittivity_tensor": null, "electronic_permittivity_tensor": [[5.68, 0, 0], [0, 5.68, 0], [0, 0, 5.02]], "born_charges_e": [{"site": "Ba1", "mean": 2.76, "tensor": [[2.72, 0, 0], [0, 2.72, 0], [0, 0, 2.83]]}, {"site": "Ba2", "mean": 2.75, "tensor": [[2.69, 0, 0], [0, 2.69, 0], [0, 0, 2.87]]}, {"site": "Ba3", "mean": 2.76, "tensor": [[2.72, 0, 0], [0, 2.72, 0], [0, 0, 2.84]]}, {"site": "Ba4", "mean": 2.75, "tensor": [[2.68, 0, 0], [0, 2.72, 0], [0, 0, 2.84]]}, {"site": "Ba5", "mean": 2.76, "tensor": [[2.71, 0, 0], [0, 2.72, 0], [0, 0, 2.83]]}, {"site": "Sr", "mean": 2.57, "tensor": [[2.54, 0, 0], [0, 2.54, 0], [0, 0, 2.63]]}, {"site": "Ti1", "mean": 6.35, "tensor": [[6.83, -0.02, 0.06], [-0.02, 6.83, 0.06], [0.02, 0.02, 5.4]]}, {"site": "Ti2", "mean": 6.36, "tensor": [[6.82, 0.02, 0.04], [0.02, 6.82, 0.04], [0.01, 0.01, 5.45]]}, {"site": "O1", "mean": -2.77, "tensor": [[-1.92, 0.06, -0.02], [0.06, -1.92, -0.02], [0.01, 0.01, -4.47]]}, {"site": "O2", "mean": -2.78, "tensor": [[-1.99, 0.01, -0.02], [0.01, -1.99, -0.02], [-0.01, -0.01, -4.36]]}, {"site": "O3", "mean": -3.15, "tensor": [[-2.06, 0, 0.05], [0, -5.51, 0], [0.05, 0, -1.89]]}, {"site": "O4", "mean": -3.16, "tensor": [[-2.04, 0, -0.05], [0, -5.57, 0], [-0.06, 0, -1.88]]}, {"site": "O5", "mean": -3.15, "tensor": [[-2.12, 0, 0.01], [0, -5.39, 0], [0, 0, -1.95]]}, {"site": "O6", "mean": -3.15, "tensor": [[-2.11, 0, 0], [0, -5.42, 0], [-0.01, 0, -1.94]]}], "infrared_active_frequencies_cm-1": [-118, -92, 97, 103, 105, 108, 110, 111, 113, 119, 123, 127, 134, 151, 166, 171, 174, 190, 203, 208, 211, 229, 239, 275, 294, 301, 302, 335, 344, 347, 349, 350, 357, 361, 399, 400, 403, 428, 441, 449, 452, 477, 477, 494, 508, 514, 540, 548, 549, 725, 736, 766], "permittivity_that_each_adds": null, "other_optical_frequencies_cm-1": [-59, -45, -41, -26, 103, 107, 167, 185, 235, 240, 249, 252, 255, 270, 275, 278, 288, 293, 299, 320, 381, 396, 399, 402, 417, 418, 423, 425, 504, 510, 514, 579, 734, 785], "highest_polar_longitudinal_frequency_cm-1": 770}, "ground_state": {"method": "r²SCAN", "program": "dft", "energy_above_hull_meV_per_atom": 4, "magnetic_order": "none"}, "notes_on_the_results": {"notes": ["The static permittivity is too unsure to count as a result. A vibration at Γ is imaginary, at 118i cm⁻¹, so in r²SCAN the crystal would distort, unless zero-point motion or heat holds it. The ions' response holds only at a minimum. Moving the atoms along the vibration at 118i cm⁻¹ would lower the space group to Cm, or further, depending on how its components are combined. From the electrons and the real vibrations alone, the static permittivity would be 8.82 in the plane of a and b and 23.2 along c, with a mean of 13.6.", "The lowest optical vibration's kinetic energy is 55% O and 45% Ti, and the highest one's 95% O.", "By site, the lowest vibration's kinetic energy is 24% Ti1, 21% Ti2, 14% O5, 12% O4, 12% O6 and 11% O3."]}, "run_times": {"this_property": ["r²SCAN DFPT Γ-point phonons, permittivity and Born charges with their ground state (40 atoms, 32 k-points, 32-point k-mesh for the density and further k-points of its own for the field's response): 7.0 min on 16 vCPUs (AMD EPYC)."]}}